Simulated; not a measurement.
{"formula": "Th(AsO4)F", "space_group": "C2/m", "property": "band gap", "method": {"name": "HSE06, without phonons or spin–orbit coupling, but for the values that name the coupling", "program": "dft"}, "notes": ["The change that spin–orbit coupling makes to the gap is from HSE06 made self-consistent with it."], "structure": {"cell": {"a": 9.457, "b": 7.284, "c": 6.845, "beta": 106.53}, "sites": [["Th", "4i", 0.2185, 0, 0.1325], ["As", "4i", 0.3495, 0, 0.7198], ["O", "4i", 0.2488, 0, 0.4779], ["O", "4i", 0.47, 0, 0.2523], ["O", "8j", 0.1968, 0.3225, 0.1474], ["F", "4i", 0.0218, 0, 0.8296]], "relaxed_in": "r²SCAN", "starting_structure": "a calculated one from the Alexandria database"}, "values": {"band_gap_eV": 6.5, "gap_type": "direct", "valence_top_at": "Γ", "conduction_bottom_at": "Γ", "least_direct_gap_eV": 6.5, "band_gap_with_spin_orbit_eV": 6.5, "least_direct_gap_with_spin_orbit_eV": 6.5}, "ground_state": {"method": "r²SCAN", "program": "dft", "energy_above_hull_meV_per_atom": 0, "band_gap_eV": 5.18, "band_gap_with_spin_orbit_eV": 5.2, "magnetic_order": "none"}, "notes_on_the_results": {"on_the_method": {"known_error": "In our tests on 19 crystals other than halides to which it gave over 6 eV, HSE06 missed the measured gap, mostly an edge of absorption, by 0.65 eV on average, and was usually too narrow."}}, "run_times": {"this_property": ["HSE06 single point with band energies (14 atoms, 30 k-points, bands at 5 k-points): 18 s on 16 vCPUs (Intel Xeon).", "HSE06 single point (14 atoms, 18 k-points): 9 s on 16 vCPUs (AMD EPYC).", "HSE06+SOC single point (14 atoms, 18 k-points): 40 s on 16 vCPUs (AMD EPYC).", "Together these used 18 vCPU-minutes."]}}